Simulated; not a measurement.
{"formula": "Rb5ScO4", "space_group": "Pmmn", "property": "electric field gradients and quadrupole couplings", "method": {"name": "r²SCAN", "program": "dft", "known_error": "In our tests on 74 crystals, 83 quadrupole couplings of various elements lay typically 10% from the measured ones, and within 25% four times in five, though small ones can be far off."}, "notes": ["The gradients are for atoms at rest. Vzz is the tensor's principal value of largest size. A coupling is the size of eQVzz/h, for the isotope's tabulated quadrupole moment Q (Stone, IAEA, INDC(NDS)-0833, 2021). A site's number counts its element's sites in the structure's order.", "The remaining notes are on the crystal's structure and ground state.", "The gap in r²SCAN is typically 20 to 30% too narrow, by our tests."], "values": {"sites": {"Rb1": {"Vzz_1e21_V_per_m2": -4.41, "asymmetry": 0.68, "isotope": "87Rb", "quadrupole_coupling_size_MHz": 14.2, "highest_NQR_line_MHz": 7.66}, "Rb2": {"Vzz_1e21_V_per_m2": 10.2, "asymmetry": 0.48, "isotope": "87Rb", "quadrupole_coupling_size_MHz": 32.8, "highest_NQR_line_MHz": 17.0}, "Sc": {"Vzz_1e21_V_per_m2": 2.37, "asymmetry": 0.31, "Vzz_axis": "along c", "isotope": "45Sc", "quadrupole_coupling_size_MHz": 12.6, "highest_NQR_line_MHz": 2.67}, "O1": {"Vzz_1e21_V_per_m2": 1.73, "asymmetry": 0.15, "isotope": "17O", "quadrupole_coupling_size_MHz": 1.07, "highest_NQR_line_MHz": 0.319}, "O2": {"Vzz_1e21_V_per_m2": 0.94, "asymmetry": 0.61, "isotope": "17O", "quadrupole_coupling_size_MHz": 0.583, "highest_NQR_line_MHz": 0.165}}}, "structure": {"origin_choice": 2, "cell": {"a": 8.164, "b": 8.825, "c": 6.555}, "sites": [["Rb", "2a", 0.25, 0.25, 0.1495], ["Rb", "8g", 0.0159, 0.5603, 0.2621], ["Sc", "2b", 0.25, 0.75, 0.7872], ["O", "4e", 0.25, 0.5566, 0.9528], ["O", "4f", 0.5406, 0.25, 0.375]], "relaxed_in": "r²SCAN", "starting_structure": "a calculated one from the Alexandria database"}, "ground_state": {"method": "r²SCAN", "program": "dft", "energy_above_hull_meV_per_atom": 28, "magnetic_order": "none"}, "notes_on_the_results": {"notes": ["The remaining notes are on the crystal's structure and ground state.", "The crystal lies 28 meV per atom above another structure of this formula, one built by analogy with a form of Rb₅GaO₄, in space group Pbca."]}, "run_times": {"this_property": ["r²SCAN single point with electric field gradients (20 atoms, 90 k-points): 33 s on 4 vCPUs (Intel Xeon)."]}}